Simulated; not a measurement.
{"formula": "Li2CrS3", "space_group": "C2/c", "property": "band gap", "method": {"name": "HSE06, without phonons or spin–orbit coupling", "program": "dft", "known_error": "In our tests HSE06 and r²SCAN disagreed on which magnets are half-metals, as on Co₂MnSi and Co₂FeSi, and we have no test of one spin's gap against measurement."}, "notes": ["HSE06 exaggerates a metal's splitting of the spins, and can make a half-metal of one that really has no such gap, or no moments.", "The calculation keeps the crystal's symmetry, so it could miss a gap that needs orbitals or charges to order, or atoms to pair.", "The remaining notes are on the crystal's structure and ground state.", "Without a U, r²SCAN can turn an insulating sulfide or selenide with moments into a metal, as r²SCAN did GaV₄S₈ in our tests, though most such metals had no gap in HSE06 either.", "r²SCAN can give a metal moments that are too large, or that the real one lacks, and can choose the wrong order."], "structure": {"cell": {"a": 6.106, "b": 10.56, "c": 11.945, "beta": 100.03}, "sites": [["Li", "4c", 0.25, 0.25, 0], ["Li", "4e", 0, 0.5813, 0.25], ["Li", "8f", 0.2354, 0.4223, 0.4999], ["Cr", "4e", 0, 0.2498, 0.25], ["Cr", "4e", 0, 0.9169, 0.25], ["S", "8f", 0.102, 0.0841, 0.1354], ["S", "8f", 0.1414, 0.2361, 0.6359], ["S", "8f", 0.1397, 0.4053, 0.1347]], "relaxed_in": "r²SCAN", "starting_structure": "a calculated one from the Materials Project"}, "values": {"band_gap_eV": 0.0, "gap_of_one_spin_eV": 3.43}, "ground_state": {"method": "r²SCAN", "program": "dft", "energy_above_hull_meV_per_atom": 116, "band_gap_eV": 0.0, "magnetic_order": "ferromagnetic"}, "notes_on_the_results": {"notes": ["It is a half-metal in HSE06: the minority spin has a gap of 3.43 eV, with the Fermi level about 0.1 eV above the gap's lower edge.", "In r²SCAN it isn't a half-metal."]}, "run_times": {"this_property": ["HSE06 single point with band energies (24 atoms, 45 k-points, bands at 11 k-points, spin-polarised): 1.8 min on 16 vCPUs (Intel Xeon).", "HSE06 single point with band energies (24 atoms, 45 k-points, bands at 11 k-points, spin-polarised): 75 s on 32 vCPUs (Intel Xeon).", "PBEsol+U single point, 6 runs (24 atoms, 9 k-points, spin-polarised): 12 to 25 s each on 4 vCPUs (Intel Xeon), summing to 1.9 min.", "PBEsol+U search for the lowest filling of the orbitals (24 atoms, 9 k-points, spin-polarised, light settings): 22 s on 4 vCPUs (Intel Xeon).", "Together these used 78 vCPU-minutes."]}}